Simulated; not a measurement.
{"formula": "MgRuBi", "space_group": "P4/nmm", "property": "Mössbauer parameters", "of": {"nucleus": "99Ru"}, "method": {"name": "r²SCAN", "program": "dft", "known_error": "In our tests its isomer shifts missed 11 measured ones by 0.06 mm/s on average, of a range of 1.9."}, "notes": ["The parameters are for atoms at rest. Velocities are for the γ ray of 89.4 keV. The coupling is eQVzz, for the excited level's tabulated quadrupole moment Q of +231 mb (Stone, IAEA, INDC(NDS)-0833, 2021).", "The isomer shift is against Ru metal, from the density at the nucleus by a straight line that is fitted to the measured shifts of 11 sites. Four of those are complex ions, which we calculated in salts of our own choice. We haven't compared this nucleus's calculated couplings with measured ones.", "Spin–orbit coupling is left out, which can move the gradients at and beside Bi. In our tests it moved some heavy elements' by next to nothing, and Bi's in Bi₂Se₃ by over half."], "values": {"sites": {"Ru": {"isomer_shift_mm_per_s": -0.68, "quadrupole_coupling_mm_per_s": 0.09, "Vzz_1e21_V_per_m2": 1.21, "asymmetry": 0, "Vzz_axis": "along c"}}}, "structure": {"origin_choice": 2, "cell": {"a": 4.449, "c": 6.304}, "sites": [["Mg", "2c", 0.25, 0.25, 0.2512], ["Ru", "2a", 0.75, 0.25, 0], ["Bi", "2c", 0.25, 0.25, 0.7358]], "relaxed_in": "r²SCAN", "starting_structure": "a calculated one from the Alexandria database"}, "ground_state": {"method": "r²SCAN", "program": "dft", "energy_above_hull_meV_per_atom": 80, "magnetic_order": "none"}, "notes_on_the_results": {"notes": ["By Löwdin's projections, Ru's d orbitals hold 7.83 electrons, and dxy + dx²−y² − (dxz + dyz)/2 − dz² is −0.16, with z along the axis of Vzz. These counts move charge from anions to cations, so they compare only between sites with like neighbours, and to about 0.03 electron. A positive imbalance makes Vzz more positive, but uneven p orbitals, which aren't counted, often outweigh it."]}, "run_times": {"this_property": ["r²SCAN single point with electric field gradients (6 atoms, 2,916 k-points): 8 s on 16 vCPUs (AMD EPYC).", "r²SCAN single point with electric field gradients (6 atoms, 1,372 k-points): 24 s on 4 vCPUs (Intel Xeon).", "r²SCAN single point (6 atoms, 720 k-points): 13 s on 4 vCPUs (AMD EPYC).", "Together these used 4.6 vCPU-minutes."]}}